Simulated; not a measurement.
{"material": "amorphous SiO₂/largely crystalline HfO₂ with an oxide layer of 75% Ga and 25% Eu", "family": "dipole layers between amorphous silica and largely crystalline hafnia", "design": {"dopant": "Eu", "codopant": "Ga", "share": 75}, "added_cations_1e14_per_cm2": {"Eu": 1.81, "Ga": 5.44}, "method": "Learned potentials made this structure. NEP89 quenched the two films, and PET-MAD relaxed them, and then, with every mass set to 25 u, melted the middle of the stack at 5000 K, held it at 3200 K for 4.5 ps, cooled it to 1400 K in 9 ps and then to 100 K, and relaxed it. r²SCAN in VASP at 420 eV (PAW, Γ point, dipole correction) then relaxed it for up to 12 steps, towards 0.12 eV/Å. Atoms tagged 0 stayed where the potentials put them, and those tagged 2 moved as one body. A threshold shift is the vacuum step of a blank, which is the same stack with a layer of HfO₂, less this stack's. The learned potential is poor for open 4f shells, so it melted Y in place of Eu, and only the DFT relaxation tells the two apart. There Eu is trivalent, with its 4f electrons held in the core, so their levels are left out of the gap. Our DFT code has no PAW file of Eu, Gd or Yb with 4f in the core, so VASP calculated these cells. The undoped ones are our DFT code's.", "check_against_measurements": "This method missed its check: for six elements, differences between mean shifts were 0.32 V off, where 0.25 was allowed and predicting no change gives 0.44. That supports a large change's direction, and not its size. The other quantities are unchecked. No measured shift was compared for Eu. No measured shift was compared for Ga.", "limits": "There is no silicon channel, gate metal or fixed charge, and the layer was put at the interface by hand. The potentials have no explicit long-range electrostatics. PET-MAD's energies favour large dipoles more than r²SCAN's do, so it probably exaggerates differences between layers. The slab's free faces can set its gap. The melt's height is fixed by an assumed volume for each oxide, which the added thickness mostly repeats.", "note": "This is one small glass. Its step scatters from glass to glass by 0.6 to 1.2 V, depending on the layer, so only the mean of many is a prediction. A state's shares are of its weight inside VASP's PAW spheres, and another division would give other shares.", "zero_of_the_shifts": "The blank only adds HfO₂ to HfO₂, which should shift nothing, yet its vacuum step lies 0.26 ± 0.05 V from that of the stack with no layer, for an unknown cause. So the zero of these shifts is unsure by about that much, and those from the blank were mostly more negative than the measured ones. This layer's mean shift is negative from the blank and positive from the stack with no layer, so the calculation doesn't show which way it moves a threshold.", "threshold_shift_of_all_cells_V": {"mean": -0.096, "standard_error": 0.076, "cells": 128, "mean_from_the_stack_with_no_layer": 0.169}, "r2SCAN": {"vacuum_step_hafnia_less_silica_eV": -0.995, "slab_gap_eV": 3.999, "highest_filled_state_shares": {"Si": 0.0, "O": 0.95, "Hf": 0.05, "Ga": 0.0, "Eu": 0.0}, "lowest_empty_state_shares": {"Si": 0.0, "O": 0.14, "Hf": 0.82, "Ga": 0.02, "Eu": 0.01}, "threshold_shift_V": -0.98, "largest_force_left_eV_per_angstrom": 0.081, "dopants": {"Eu": {"effective_coordination_number": 5.36, "oxygen_bond_angstrom": 2.324, "share_of_its_oxygens_on_Si": 0.5, "share_of_its_oxygens_on_Hf": 0.5}, "Ga": {"effective_coordination_number": 3.88, "oxygen_bond_angstrom": 1.855, "share_of_its_oxygens_on_Si": 0.35, "share_of_its_oxygens_on_Hf": 0.6}}, "Si_O_Si_bridges": 42, "oxygens_on_one_Si": 12, "O_O_bonds": 0}, "structure_from_the_learned_potentials": {"cell_angstrom": [10.5, 10.5, 29.0], "elements": "Si Si O O O Si O Si Si O O Si O O Si O O O O O O Si O O Si Si Si Si O O O Si O O O O Si O Si O O O O O Si O O O Si O O Si O Si O O Si O O O Si O Si O O O O O Si O Si O O O O Hf O Hf O Hf O O Hf O Hf Hf O O Hf O O O Hf O Hf O Hf O O O Hf O Hf O Hf Hf O Hf O O O O O O O O O O O O Hf O O O O Hf Hf O O Hf O O O Hf Hf Hf O Hf O O Hf O O O O Ga O Ga Ga O O Ga Ga Ga O O O Eu O O Eu O O O", "tags": "01101100010001111011011010111101100111011111110010010011101000001100010021211111222212222112121221111122111221211121212122121212122221222111221111111111111111111111", "positions_angstrom": [[5.265, 9.789, 6.324], [7.612, 5.711, 9.461], [1.14, 6.086, 13.724], [4.364, 3.748, 6.729], [8.843, 5.503, 10.498], [1.925, 5.777, 12.342], [2.082, 4.79, 7.38], [4.171, 7.804, 8.338], [0.012, 1.104, 7.051], [2.284, 10.199, 12.681], [4.382, 6.175, 8.057], [0.307, 8.926, 6.06], [2.952, 1.602, 7.534], [6.429, 1.046, 13.23], [9.204, 9.536, 11.125], [3.5, 2.132, 17.118], [5.476, 7.574, 15.914], [5.263, 8.869, 7.702], [8.725, 1.743, 12.669], [9.891, 8.892, 12.426], [6.665, 4.502, 8.85], [4.032, 7.878, 11.566], [1.8, 2.942, 9.257], [0.81, 10.486, 6.163], [10.119, 1.812, 11.698], [8.231, 9.89, 6.296], [8.507, 5.338, 16.05], [7.026, 7.784, 15.391], [4.704, 6.539, 12.18], [1.152, 1.903, 12.135], [0.596, 0.721, 8.549], [5.491, 5.292, 11.586], [9.804, 3.196, 10.982], [3.448, 6.298, 5.688], [4.139, 8.991, 5.398], [7.662, 10.192, 11.292], [2.491, 1.012, 11.796], [6.836, 2.323, 10.791], [2.056, 1.378, 8.867], [2.457, 7.363, 12.026], [9.246, 8.464, 9.879], [7.665, 6.32, 15.071], [6.578, 6.157, 10.685], [2.928, 4.55, 12.599], [10.183, 4.642, 10.43], [3.748, 2.03, 12.103], [1.498, 8.148, 5.268], [10.365, 4.466, 8.856], [7.332, 1.177, 11.869], [6.758, 9.815, 5.638], [2.825, 8.132, 7.479], [5.975, 3.307, 9.757], [8.307, 6.558, 8.149], [2.994, 7.885, 5.872], [4.046, 7.98, 9.94], [2.652, 0.655, 10.182], [4.013, 3.373, 13.018], [8.932, 0.849, 6.688], [6.962, 8.865, 14.224], [9.318, 9.075, 5.37], [3.603, 5.219, 6.949], [0.397, 2.699, 6.941], [4.455, 2.186, 7.336], [5.073, 0.924, 6.499], [4.863, 4.212, 10.52], [0.917, 5.388, 11.144], [5.297, 2.321, 8.735], [10.45, 8.149, 7.478], [1.056, 3.74, 8.049], [7.752, 8.293, 16.767], [9.045, 8.014, 8.307], [8.076, 9.159, 7.73], [2.035, 5.722, 23.672], [4.682, 9.146, 12.251], [9.031, 5.721, 23.668], [8.982, 8.889, 18.288], [5.374, 9.788, 20.004], [3.706, 5.807, 19.571], [0.396, 3.033, 14.451], [7.192, 1.098, 19.622], [9.024, 2.912, 23.728], [2.03, 0.471, 23.678], [0.282, 1.763, 23.306], [0.286, 0.509, 21.722], [9.218, 3.467, 18.323], [9.037, 9.6, 22.208], [9.036, 0.472, 23.68], [0.281, 3.236, 21.92], [3.783, 7.011, 23.304], [0.389, 4.83, 18.381], [5.702, 6.896, 18.678], [5.532, 8.161, 23.731], [7.19, 5.811, 19.54], [5.528, 0.471, 23.664], [1.482, 6.603, 17.128], [7.291, 0.504, 21.722], [2.034, 4.349, 22.2], [8.971, 4.652, 20.061], [9.235, 1.926, 19.65], [0.225, 10.076, 17.888], [5.408, 2.953, 17.452], [5.488, 4.183, 12.853], [9.028, 4.346, 22.202], [7.269, 5.758, 21.722], [10.444, 6.282, 19.705], [2.119, 3.455, 18.151], [3.433, 9.876, 17.873], [5.526, 4.351, 22.204], [2.035, 2.913, 23.729], [8.575, 7.32, 19.675], [2.033, 8.163, 23.73], [2.013, 4.784, 16.349], [1.867, 6.822, 19.378], [0.3, 2.472, 17.428], [7.287, 8.482, 21.919], [5.255, 1.767, 19.264], [5.528, 5.719, 23.682], [9.184, 9.874, 20.077], [3.771, 0.502, 21.717], [2.049, 1.814, 19.388], [5.534, 9.593, 22.201], [5.525, 2.911, 23.729], [2.299, 4.385, 20.068], [3.784, 8.478, 21.911], [7.333, 10.274, 18.225], [3.778, 1.762, 23.298], [7.71, 2.034, 14.839], [3.78, 3.226, 21.903], [5.572, 4.757, 20.147], [7.282, 7.011, 23.306], [0.286, 8.482, 21.909], [0.287, 5.759, 21.717], [7.275, 3.231, 21.909], [0.378, 0.638, 19.634], [0.286, 7.015, 23.3], [2.034, 9.599, 22.202], [3.787, 5.755, 21.72], [3.668, 0.468, 19.601], [1.961, 9.88, 20.163], [8.171, 5.324, 17.682], [7.278, 1.765, 23.3], [9.038, 8.161, 23.732], [1.568, 8.218, 15.871], [6.217, 1.797, 16.026], [4.433, 10.278, 15.135], [0.259, 1.729, 15.695], [3.804, 2.884, 14.52], [3.52, 1.32, 15.418], [1.838, 9.738, 16.908], [3.459, 6.828, 17.558], [9.978, 0.461, 10.824], [5.5, 9.869, 13.727], [0.797, 4.68, 14.938], [4.95, 6.069, 16.838], [8.408, 3.748, 15.677], [1.722, 0.57, 15.591], [10.375, 7.47, 18.0], [1.175, 8.634, 13.556], [9.102, 0.95, 15.553], [7.299, 2.813, 18.378], [5.505, 8.983, 17.77], [10.082, 5.754, 15.893], [5.828, 4.606, 16.434], [3.947, 4.373, 18.191]]}, "structure_after_r2SCAN": {"cell_angstrom": [10.5, 10.5, 29.0], "elements": "Si Si O O O Si O Si Si O O Si O O Si O O O O O O Si O O Si Si Si Si O O O Si O O O O Si O Si O O O O O Si O O O Si O O Si O Si O O Si O O O Si O Si O O O O O Si O Si O O O O Hf O Hf O Hf O O Hf O Hf Hf O O Hf O O O Hf O Hf O Hf O O O Hf O Hf O Hf Hf O Hf O O O O O O O O O O O O Hf O O O O Hf Hf O O Hf O O O Hf Hf Hf O Hf O O Hf O O O O Ga O Ga Ga O O Ga Ga Ga O O O Eu O O Eu O O O", "tags": "01101100010001111011011010111101100111011111110010010011101000001100010021211111222212222112121221111122111221211121212122121212122221222111221111111111111111111111", "positions_angstrom": [[5.265, 9.789, 6.324], [7.576, 5.737, 9.446], [1.009, 6.273, 13.615], [4.364, 3.748, 6.729], [8.807, 5.575, 10.476], [1.844, 5.941, 12.269], [2.082, 4.79, 7.38], [4.171, 7.804, 8.338], [0.012, 1.104, 7.051], [2.328, 10.341, 12.76], [4.382, 6.175, 8.057], [0.307, 8.926, 6.06], [2.952, 1.602, 7.534], [6.247, 1.242, 13.17], [9.054, 9.666, 11.049], [3.147, 2.424, 17.063], [5.168, 7.877, 15.632], [5.263, 8.869, 7.702], [8.607, 1.811, 12.638], [9.715, 9.088, 12.387], [6.665, 4.502, 8.85], [3.977, 7.991, 11.537], [1.803, 2.943, 9.255], [0.81, 10.486, 6.163], [10.003, 1.894, 11.689], [8.231, 9.89, 6.296], [8.206, 5.664, 15.908], [6.752, 8.063, 15.212], [4.667, 6.657, 12.143], [1.038, 1.898, 12.134], [0.596, 0.721, 8.549], [5.412, 5.385, 11.539], [9.781, 3.332, 11.056], [3.448, 6.298, 5.688], [4.139, 8.991, 5.398], [7.507, 10.296, 11.225], [2.433, 1.106, 11.798], [6.78, 2.446, 10.798], [2.056, 1.378, 8.867], [2.406, 7.502, 11.962], [9.187, 8.532, 9.865], [7.384, 6.603, 14.882], [6.525, 6.21, 10.641], [2.849, 4.722, 12.519], [10.153, 4.729, 10.41], [3.643, 2.19, 12.044], [1.498, 8.148, 5.268], [10.365, 4.466, 8.856], [7.223, 1.268, 11.849], [6.758, 9.815, 5.638], [2.825, 8.132, 7.479], [5.912, 3.361, 9.748], [8.307, 6.558, 8.149], [2.994, 7.885, 5.872], [4.018, 8.027, 9.915], [2.62, 0.675, 10.207], [3.88, 3.524, 12.972], [8.932, 0.849, 6.688], [6.774, 9.152, 14.058], [9.318, 9.075, 5.37], [3.603, 5.219, 6.949], [0.397, 2.699, 6.941], [4.455, 2.186, 7.336], [5.073, 0.924, 6.499], [4.788, 4.299, 10.466], [0.881, 5.544, 11.045], [5.297, 2.321, 8.735], [10.45, 8.149, 7.478], [1.056, 3.74, 8.049], [7.409, 8.61, 16.602], [9.045, 8.014, 8.307], [8.076, 9.159, 7.73], [1.62, 6.181, 23.47], [4.594, 9.289, 12.179], [8.616, 6.181, 23.467], [8.584, 9.262, 18.131], [4.972, 10.222, 19.825], [3.318, 6.199, 19.37], [0.045, 3.284, 14.297], [6.81, 1.484, 19.443], [8.609, 3.372, 23.526], [1.615, 0.93, 23.476], [-0.133, 2.222, 23.104], [-0.129, 0.969, 21.521], [8.821, 3.841, 18.148], [8.623, 10.06, 22.007], [8.621, 0.932, 23.478], [-0.134, 3.695, 21.718], [3.368, 7.471, 23.103], [-0.011, 5.182, 18.21], [5.349, 7.29, 18.416], [5.118, 8.621, 23.53], [6.8, 6.232, 19.349], [5.114, 0.93, 23.463], [1.082, 6.906, 16.985], [6.876, 0.964, 21.52], [1.619, 4.808, 21.999], [8.56, 5.068, 19.872], [8.831, 2.332, 19.48], [-0.2, 10.45, 17.729], [5.033, 3.338, 17.322], [5.388, 4.281, 12.818], [8.614, 4.806, 22.001], [6.854, 6.217, 21.52], [10.034, 6.66, 19.506], [1.738, 3.817, 18.034], [3.003, 10.242, 17.725], [5.111, 4.81, 22.003], [1.62, 3.373, 23.527], [8.185, 7.718, 19.504], [1.618, 8.623, 23.528], [1.668, 5.056, 16.244], [1.461, 7.196, 19.126], [-0.069, 2.796, 17.32], [6.873, 8.941, 21.718], [4.883, 2.164, 19.113], [5.113, 6.179, 23.481], [8.772, 10.297, 19.892], [3.356, 0.962, 21.515], [1.648, 2.218, 19.284], [5.119, 10.052, 21.999], [5.111, 3.371, 23.527], [1.884, 4.825, 19.886], [3.369, 8.937, 21.71], [6.969, 10.663, 18.034], [3.363, 2.221, 23.096], [7.372, 2.352, 14.767], [3.365, 3.685, 21.702], [5.168, 5.216, 19.964], [6.867, 7.47, 23.104], [-0.129, 8.941, 21.708], [-0.127, 6.218, 21.516], [6.861, 3.691, 21.708], [-0.027, 1.054, 19.45], [-0.129, 7.474, 23.098], [1.62, 10.059, 22.001], [3.372, 6.214, 21.519], [3.28, 0.879, 19.41], [1.55, 10.304, 19.972], [7.837, 5.728, 17.518], [6.864, 2.224, 23.099], [8.623, 8.621, 23.53], [1.197, 8.527, 15.777], [5.886, 2.138, 15.936], [4.264, 10.528, 15.177], [-0.099, 2.015, 15.599], [3.57, 3.061, 14.461], [3.207, 1.534, 15.404], [1.401, 10.046, 16.82], [3.074, 7.135, 17.347], [9.808, 0.603, 10.726], [5.256, 10.115, 13.674], [0.496, 4.917, 14.818], [4.621, 6.449, 16.672], [8.117, 4.045, 15.642], [1.388, 0.866, 15.477], [9.972, 7.836, 17.813], [1.016, 8.796, 13.503], [8.724, 1.26, 15.502], [6.896, 3.238, 18.251], [5.116, 9.458, 17.414], [9.785, 6.069, 15.707], [5.472, 4.958, 16.286], [3.571, 4.704, 18.071]]}, "run_times": ["melt and quench of 2 cells with the learned potential PET-MAD, 64 runs (164 atoms): 3,142 to 5,667 s each on 4 vCPUs (AMD EPYC).", "r²SCAN relaxation in VASP, 128 runs (164 atoms): 1,102 to 7,473 s each on 16 vCPUs (AMD EPYC, Intel Xeon).", "HSE06 single point in VASP, 4 runs (164 atoms): 1,458 to 1,995 s each on 16 vCPUs (AMD EPYC, Intel Xeon)."]}